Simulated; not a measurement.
{"formula": "BaPrCuTe3", "space_group": "Cmcm", "property": "electric field gradients and quadrupole couplings", "method": {"name": "r²SCAN+rVV10", "program": "our DFT code", "known_error": "In our tests on 74 crystals, 83 quadrupole couplings of various elements lay typically 10% from the measured ones, and within 25% four times in five, though small ones can be far off."}, "notes": ["The gradients are for atoms at rest. Vzz is the tensor's principal value of largest size. A coupling is the size of eQVzz/h, for the isotope's tabulated quadrupole moment Q (Stone, IAEA, INDC(NDS)-0833, 2021). A site's number counts its element's sites in the structure's order.", "Spin–orbit coupling is left out, which can move the gradients at and beside Te. In our tests it moved some heavy elements' by next to nothing, and Bi's in Bi₂Se₃ by over half.", "Any hyperfine field from the 4f moments of Pr is left out.", "The remaining notes are on the crystal's structure and ground state.", "Pr is calculated as trivalent, with its 4f electrons held in the core, so their moment and levels are left out. Its PAW file is pslibrary's, regenerated with an added f projector that was set by agreement with VASP.", "r²SCAN+rVV10 puts Cu's and Ag's filled d levels too high, so such a compound's gap is typically 0.6 to 1.1 eV too narrow, and can close.", "With spin–orbit coupling a gap in r²SCAN+rVV10 is usually too narrow, so it needn't be nearer the real one than the gap without.", "The ground state's values with spin–orbit coupling are our DFT code's without it, plus the changes that VASP finds in r²SCAN, since our DFT code can't add it with our PAW files that hold 4f electrons in the core."], "caution": "Some of these results are doubtful; see the notes after them.", "values": {"sites": {"Ba": {"Vzz_1e21_V_per_m2": -3.56, "asymmetry": 0.64, "isotope": "137Ba", "quadrupole_coupling_size_MHz": 20.3, "highest_NQR_line_MHz": 10.8}, "Pr": {"Vzz_1e21_V_per_m2": null}, "Cu": {"Vzz_1e21_V_per_m2": -0.71, "asymmetry": 0.55, "Vzz_axis": "along c", "isotope": "63Cu", "quadrupole_coupling_size_MHz": 3.8, "highest_NQR_line_MHz": 1.99}, "Te1": {"Vzz_1e21_V_per_m2": -13.4, "asymmetry": 0.96}, "Te2": {"Vzz_1e21_V_per_m2": 14.0, "asymmetry": 0.09}}}, "structure": {"cell": {"a": 4.486, "b": 14.842, "c": 11.722}, "sites": [["Ba", "4c", 0, 0.2522, 0.25], ["Pr", "4a", 0, 0, 0], ["Cu", "4c", 0, 0.5332, 0.25], ["Te", "4c", 0, 0.9294, 0.25], ["Te", "8f", 0, 0.3589, 0.5695]], "relaxed_in": "r²SCAN+rVV10", "starting_structure": "a calculated one from the Materials Project"}, "ground_state": {"method": "r²SCAN+rVV10", "program": "our DFT code", "energy_above_hull_meV_per_atom": 0, "magnetic_order_without_4f_moments": "none"}, "notes_on_the_results": {"notes": ["In 10²¹ V/m², Vzz comes out as −1.01 (asymmetry 0.10) at Pr. That isn't given as a value, since the 4f electrons are frozen as a round shell, which leaves out their own gradient.", "By Löwdin's projections, Cu's d orbitals hold 9.83 electrons, and dxy + dx²−y² − (dxz + dyz)/2 − dz² is +0.01, with z along the axis of Vzz. These counts move charge from anions to cations, so they compare only between sites with like neighbours, and to about 0.03 electron. A positive imbalance makes Vzz more positive, but uneven p orbitals, which aren't counted, often outweigh it.", "Where the asymmetry is near 1, Vzz's sign and axis say little.", "The remaining notes are on the crystal's structure and ground state.", "The ground state's band edges weren't searched for again with spin–orbit coupling, so its gap with that may be too wide."]}, "run_times": {"this_property": ["Our DFT code, r²SCAN+rVV10 single point with electric field gradients (12 atoms, 120 k-points): 75 s on 4 vCPUs (Intel Xeon).", "Our DFT code, r²SCAN+rVV10 single point (12 atoms, 120 k-points): 57 s on 4 vCPUs (Intel Xeon).", "Together these used 8.8 vCPU-minutes."]}}